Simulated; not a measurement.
{"formula": "CrFe3", "space_group": "Cmmm", "property": "band gap", "method": {"name": "HSE06, without phonons or spin–orbit coupling", "program": "dft", "known_error": "In our tests HSE06 closed several narrow gaps, of up to 0.3 eV, and an optical one of 0.75 eV. A zero can also be false where the real crystal has a lower symmetry."}, "notes": ["The remaining notes are on the crystal's structure and ground state.", "r²SCAN puts the magnetic metals Cr, Fe and Co too low in energy beside many of their compounds, so one that has been made can seem unstable, most of all where that element is among its competing phases.", "r²SCAN can give a metal moments that are too large, or that the real one lacks, and can choose the wrong order."], "structure": {"cell": {"a": 2.861, "b": 3.986, "c": 8.071}, "sites": [["Cr", "2a", 0, 0, 0], ["Fe", "2d", 0, 0, 0.5], ["Fe", "4l", 0, 0.5, 0.2496]], "relaxed_in": "r²SCAN", "starting_structure": "a calculated one from the Alexandria database"}, "values": {"band_gap_eV": 0.0}, "ground_state": {"method": "r²SCAN", "program": "dft", "energy_above_hull_meV_per_atom": 120, "band_gap_eV": 0.0, "magnetic_order": "ferrimagnetic"}, "notes_on_the_results": {"notes": ["Neither spin has a gap at the Fermi level in HSE06."]}, "run_times": {"this_property": ["HSE06 single point with band energies (4 atoms, 432 k-points, bands at 13 k-points, spin-polarised): 28 s on 16 vCPUs (AMD EPYC).", "HSE06 single point (4 atoms, 432 k-points, spin-polarised): 17 s on 16 vCPUs (AMD EPYC).", "Together these used 12 vCPU-minutes."]}}